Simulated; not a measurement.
{"formula": "BaPd2Al", "space_group": "R-3m", "property": "optical response and colour of a metal", "method": {"name": "r²SCAN", "program": "dft", "known_error": "In our tests on 21 metals, its reflectance near 633 nm missed the measured one by 4 percentage points in the median, but by 19 to 28 in copper, TiN and AuAl₂, and in an earlier test by 38 in VN."}, "notes": ["The spectrum is that of independent particles, without local fields or spin–orbit coupling. The free electrons' damping isn't calculated, but taken as 0.1 eV. The transitions between bands are smeared by 0.1 eV, and their lifetimes, which would smooth peaks and dips, are left out.", "A reflectance is a flat surface's at normal incidence, and the colour is that of its mirror reflection in daylight. They and ε are means over polarisations. The film is free-standing and has that mean ε, and the sunlight is AM1.5G. The sphere is far smaller than the wavelength, and a value for a range is a mean over photon energy.", "The lowest plasmon is taken as the first energy at which ε₁ rises through zero with an ε₂ under 2, or under 5 if that zero is sharp. The strongest peak of energy loss can lie far higher."], "values": {"unscreened_plasma_energy_of_free_electrons_eV": 4.68, "least_unscreened_plasma_energy_over_polarisations_eV": 2.51, "polarisation_of_plasmon_and_onset": "across c", "lowest_plasmon_eV": 6.3, "interband_onset_eV": null, "reflectance_percent": {"450 nm": 44, "550 nm": 48, "633 nm": 56, "650 nm": 59}, "permittivity_at_633_nm": {"ε1": -4.1, "ε2": 8.2}, "interband_ε2": {"0.5 eV": 63, "0.75 eV": 44, "1 eV": 22, "1.25 eV": 15, "1.5 eV": 11, "2 eV": 8.0, "3 eV": 7.3, "5 eV": 3.6}, "plasmonic_quality_−ε1/ε2_at_633_nm": 0.5, "colour_CIELAB": {"L*": 75, "a*": 5, "b*": 5, "C*": 8}, "sunlight_absorbed_by_an_opaque_piece_percent": 38, "daylight_through_a_10_nm_film_percent": 46, "width_of_hyperbolic_range_eV": 0.0, "absorption_of_a_small_sphere_in_water_um2_per_um3": {"400 to 700 nm": 28, "700 to 1350 nm": 5.6}, "mean_interband_ε2_from_800_to_2500_nm": 28}, "structure": {"cell": {"a": 4.387, "c": 17.127}, "sites": [["Ba", "3a", 0, 0, 0], ["Pd", "6c", 0, 0, 0.1976], ["Al", "3b", 0, 0, 0.5]], "relaxed_in": "r²SCAN", "starting_structure": "a calculated one from the Alexandria database"}, "ground_state": {"method": "r²SCAN", "program": "dft", "energy_above_hull_meV_per_atom": 20, "magnetic_order": "none"}, "notes_on_the_results": {"notes": ["The free electrons' plasma energy is 4.68 eV (5.5 across c and 2.5 along c). The plasmon is given for light polarised across c, where the crystal conducts best. With the transitions between bands, the lowest plasmon lies at 6.30 eV, where that polarisation's ε₁ rises through zero and ε₂, with the free electrons' part, is 1.8. By axis, the lowest plasmons are: 6.30 eV across c and 5.76 eV (a zero at 0.48 eV is too damped) along c.", "Up to 8 eV, the mean ε₂ of the transitions between bands has a local peak of 3.7 at 6.9 eV. For light polarised across c, the ε₂ of the transitions between bands is already over 1 at 0.3 eV, the lowest energy that is looked at, so no onset is given. A clear window, in which it stays under 1 just above the plasmon, is looked for only where the plasmon lies under 5 eV.", "At 633 nm, by axis, ε is −7.3 + 7.0i across c and 2.3 + 11i along c. Depending on the polarisation, it reflects 65% across c and 40% along c, a contrast of 25 points.", "Between 0.5 and 5 eV, a small sphere of it in water absorbs with its most prominent peak at 4.88 eV, where its cross-section for each volume is 115 μm² per μm³ and ε is −1.8 + 2.9i for the polarisation that absorbs most. The sphere's plasmon needs ε₁ near −3.5 and a small ε₂.", "From 1.10 eV to 4.54 eV, ε₁ is negative for one polarisation and positive for another, and that is the widest of several such stretches. But to count as hyperbolic it has to be larger in size than ε₂ in both, and no such range is 0.05 eV wide. Within that stretch it comes nearest at 3.32 eV, where ε is −3.7 + 7.3i across c and 3.3 + 6.8i along c.", "The remaining notes are on the crystal's structure and ground state.", "The crystal lies 20 meV per atom above another structure of this formula, one from OQMD in space group Pmmn."]}, "run_times": {"this_property": ["r²SCAN single point with independent-particle optics (4 atoms, 700 k-points, 175-point k-mesh for the optics, 68 bands, k·p interpolation between the k-points): 30 s on 4 vCPUs (AMD EPYC)."]}}